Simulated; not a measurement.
{"formula": "AgTaO3", "space_group": "R-3c", "property": "relaxed structure and ground state", "method": {"name": "LDA", "program": "dft", "in_general": "The crystal is relaxed with density functional theory in a plane-wave PAW code, using LDA, the local density approximation, with spin. DFT starts from a learned potential's guess (PET-MAD or PET-OMat) where that lies near the starting structure, and from the starting structure too where the guess goes far. A few collinear magnetic orders are tried wherever a moment survives, and the relaxation keeps the starting symmetry unless such an order lowers it. All this is at 0 K, for perfectly ordered crystals, without zero-point energy, spin–orbit coupling, a Hubbard U or long-range dispersion forces.", "caveats": ["Its PAW files were made for PBE, and in tests two programs' LDA formation energies typically differed by 0.01 eV per atom, and by 0.02 in oxides."]}, "structure": {"cell": {"a": 5.413, "c": 13.72}, "sites": [["Ag", "6a", 0, 0, 0.25], ["Ta", "6b", 0, 0, 0], ["O", "18e", 0.4254, 0, 0.25]], "relaxed_in": "LDA", "starting_structure": "a measured one from the Crystallography Open Database", "before_relaxation": {"space_group": "R3c", "cell": {"a": 5.528, "c": 13.716}, "sites": [["Ag", "6a", 0, 0, 0], ["Ta", "6a", 0, 0, 0.2492], ["O", "18b", 0.0097, 0.4499, 0.4982]]}}, "values": {"volume_Å3_per_atom": 11.6, "density_g_per_cm3": 9.64, "formation_energy_eV_per_atom": -2.243, "band_gap_eV": 1.65, "least_direct_gap_eV": 1.77, "magnetic_order": "none"}, "measured": ["Measured at an unlisted temperature, in space group R3c: a = 5.528 Å and c = 13.716 Å (Zeitschrift für Kristallographie 177, 53, 1986; COD 8103400). The relaxed volume is 4.1% smaller. The relaxed crystal is more symmetric than the measured one: its cell's shape differs by strains of up to 1.4%, and its atoms are displaced by up to 0.12 Å."], "notes_on_the_results": {"notes": ["Relaxed AgTaO₃: space group R-3c, 10 atoms in the primitive cell, 11.60 Å³ per atom, 9.64 g/cm³", "The crystal began in space group R3c with 10 atoms in the primitive cell, and ended within 0.03 Å of this higher symmetry.", "Neighbours: Ag has 9 O (3 at 2.30 and 6 at 2.80 Å) [3 more O at 3.11 Å]. Ta has 6 O at 1.98 Å [TaO₆ octahedron]. O has 2 Ta at 1.98 Å (156° apart) and 3 Ag (1 at 2.30 and 2 at 2.80 Å). The shortest Ag–Ta distance is 3.33 Å, Ag–Ag 3.87 Å and Ta–Ta 3.87 Å.", "DFT ends in this structure both from the starting structure and from a learned potential's guess.", "Formation energy: −2.243 eV per atom, from fcc Ag (space group Fm-3m), bcc Ta (space group Im-3m) and O₂ molecules.", "Magnetism: no moments survive from a start with parallel spins.", "Band gap (LDA): 1.65 eV, indirect, from a point near k = (0.5, 0, 0) to the zone-boundary point k = (0, 0.5, 1). The least direct gap is 1.77 eV, at the zone-boundary point k = (0, 0.5, 1). Here k is in the reciprocal axes of the conventional cell."]}, "run_times": {"this_calculation": ["LDA single point, 2 runs (10 atoms, spin-polarised): 5 s (108 k-points) and 5 s (4×4×4 k-mesh) on 4 vCPUs (AMD EPYC).", "LDA relaxation, 3 runs (10 atoms): from 6 s (4×4×4 k-mesh, 5 steps) to 9 s (108 k-points, 10 steps) on 4 vCPUs (AMD EPYC), summing to 22 s.", "LDA single point with band energies, 2 runs (10 atoms, 108 k-points): 5 s (bands at 16 k-points) and 7 s (bands at 67 k-points) on 4 vCPUs (AMD EPYC).", "Together these used 2.9 vCPU-minutes."]}}